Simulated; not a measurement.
{"formula": "ZrTi3As4", "space_group": "P3m1", "property": "orbital make-up of the electronic states", "method": {"name": "r²SCAN, with Löwdin's projections of the states", "program": "our DFT code", "known_error": "In our tests on 61 crystals, our DFT code and VASP agreed within 0.05 eV on a centre and 1 point on a share nine times in ten, but another choice of orbitals often changes a share by 10 to 60% of itself, and typically moves a centre by 0.1 eV, or by 0.3 for an early metal's d and 0.7 for a metal's p."}, "notes": ["Our DFT code projects the states on free atoms' orbitals, made orthogonal by Löwdin's method, and our own script averages over energy, so counts and shares are approximate.", "A shell's centre is the mean energy of the middle 80% of its filled states, over all its element's atoms, and its marks are the means around their 10% and 90% points. Its count includes its share of the bonds, so a formally empty shell has one too.", "Energies are from the Fermi level, and states are counted down to −17 eV. A shell may have gaps between its marks, so its centre is a mean and needn't be a level. Weight in a distant band can pull a mark far out, and the centre too.", "Densities of states are of both spins, and are converged to about 5%, except beside narrow peaks and in dips. Those at the Fermi level are averaged over about 0.1 eV, so beside a steep edge they take in its tail.", "The rest of the states lies in shells that aren't named, such as most elements' outer s, or in no orbital, as between the atoms. Most metals' empty p shells aren't projected on, so their neighbours' counts and shares take in part of that weight."], "structure": {"cell": {"a": 3.694, "c": 12.24}, "sites": [["Zr", "1a", 0, 0, 0], ["Ti", "1a", 0, 0, 0.2721], ["Ti", "1b", "1/3", "2/3", 0.4992], ["Ti", "1b", "1/3", "2/3", 0.7578], ["As", "1a", 0, 0, 0.6281], ["As", "1b", "1/3", "2/3", 0.1433], ["As", "1c", "2/3", "1/3", 0.3856], ["As", "1c", "2/3", "1/3", 0.8688]], "relaxed_in": "r²SCAN", "starting_structure": "a calculated one from the Open Quantum Materials Database"}, "values": {"filled_shells": {"Zr 4d": {"electrons_per_atom": 3.1, "centre_eV": -3.05, "lower_mark_eV": null, "upper_mark_eV": -0.5}, "Ti 3d": {"electrons_per_atom": 2.9, "centre_eV": -2.5, "lower_mark_eV": -6.4, "upper_mark_eV": -0.3}, "As 4s": {"electrons_per_atom": 1.6, "centre_eV": -11.68, "lower_mark_eV": -12.6, "upper_mark_eV": -10.2}, "As 4p": {"electrons_per_atom": 3.8, "centre_eV": -3.75, "lower_mark_eV": -5.5, "upper_mark_eV": -2.2}}, "states_at_the_fermi_level_per_eV_per_atom": 0.44, "mean_states_per_eV_per_atom_in_ranges_from_the_fermi_level": {"−1.5 to 0 eV": 0.36, "−0.3 to 0 eV": 0.41, "0 to 0.3 eV": 0.45, "0 to 1.5 eV": 1.1}, "shares_at_the_fermi_level_percent": {"Ti 3d": 76, "Zr 4d": 16, "As 4p": 4, "the rest": 4}, "states_at_the_fermi_level_per_eV_per_atom_of_its_element": {"Zr 4d": 0.56, "Ti 3d": 0.89, "As 4s": 0.003, "As 4p": 0.038}}, "ground_state": {"method": "r²SCAN", "program": "our DFT code", "energy_above_hull_meV_per_atom": 9, "magnetic_order": "none"}, "notes_on_the_results": {"notes": ["Part of Zr 4d lies far down, among the s bands, which pull its lower mark down to −8.2 eV, so that isn't given as a value.", "Within 1.5 eV of the Fermi level the density of states, per eV and atom and averaged over about 0.1 eV, is highest (1.82) at +1.40 eV. Within 1.5 eV of the Fermi level it is lowest (0.19) at the lower end of that range."]}, "run_times": {"this_property": ["Our DFT code, r²SCAN single point with density of states (8 atoms, 363 k-points, 2,646-point k-mesh for the density of states): 25 s on 16 vCPUs (AMD EPYC)."]}}